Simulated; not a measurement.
{"formula": "KPuTeSe", "space_group": "R3m", "property": "magnetic ordering temperature, exchange couplings and magnons", "method": {"name": "r²SCAN+rVV10 fit to collinear orders' energies, with a classical Monte Carlo", "program": "The DFT code and UppASD 6.0.2", "known_error": "Our tests had too few crystals with such spins to give its error."}, "notes": ["These values belong to the calculated collinear order, which may well not be the real one, and another order would have others.", "The couplings are from the energies of collinear orders, with the relaxed crystal held. 14 runs were made, in cells of up to 16 atoms. The k-meshes have 40 to 100 points. The order's distortion, which is averaged out of the structure, is left out of these runs too. It lowers the calculated order, so the model can understate that order's stability and its ordering temperature.", "The Curie–Weiss temperature is much rougher than an ordering temperature, and can have the wrong sign where couplings compete.", "With the same couplings, quantum spins S would have mean-field and Curie–Weiss temperatures (S + 1)/S times as large as these classical ones.", "The remaining notes are on the crystal's structure and ground state.", "A partly filled 5f shell has several states in r²SCAN, and a calculation can end in one that is up to 0.1 eV per atom above the lowest, with another gap and another ranking of the magnetic orders.", "r²SCAN puts the filled 5f levels of plutonium too high and the empty ones too low, so the real gap may be much wider than r²SCAN's.", "r²SCAN+rVV10 can choose the wrong magnetic order, or give one to a crystal that really has none."], "caution": "Some of these results are doubtful; see the notes after them.", "values": {"curie_temperature_K": null}, "structure": {"cell": {"a": 4.437, "c": 23.343}, "sites": [["K", "3a", 0, 0, 0], ["Pu", "3a", 0, 0, 0.4893], ["Te", "3a", 0, 0, 0.2335], ["Se", "3a", 0, 0, 0.7589]], "relaxed_in": "r²SCAN+rVV10", "starting_structure": "a calculated one from the Alexandria database"}, "ground_state": {"method": "r²SCAN+rVV10", "program": "dft", "energy_above_hull_meV_per_atom": 11, "magnetic_order": "ferromagnetic", "kind_of_order_is_decided_in_this_method": false}, "notes_on_the_results": {"notes": ["Because of the f moments of Pu, none of the figures below is given as a value.", "They are fitted to E = −Σ J e·e over pairs of unit vectors, so a positive J favours parallel spins. There are 4 couplings, out to 8.9 Å, which take in those of longer bonds. The fit misses the energies by 0.07 meV per spin, where those energies span 46 meV per spin. The spins are Pu 5.0 μB, by the orders' net moments. Spin–orbit coupling is left out, and the functional describes the f moments of Pu badly, so what follows may be far from the truth. One of the orders lies 46 meV per spin below the calculated order.", "The chief couplings in meV, each with the first atom's number of such neighbours: Pu–Pu −1.05 (6 at 4.44 Å), −5.13 (6 at 7.68 Å), +0.05 (6 at 8.19 Å), −5.78 (6 at 8.87 Å).", "All of one atom's couplings add up to: Pu −71.5 meV.", "Cooled in UppASD, the model ends in a spiral or canted state, 49 meV per spin below this order. In that state the Pu–Pu pairs at 7.68 Å that are parallel in this order have a mean cosine of −0.33, and the Pu–Pu pairs at 8.87 Å that are parallel in this order have a mean cosine of −0.50.", "In a classical Monte Carlo (UppASD) the cooled state orders at 40 K, against 103 K in mean field. That state isn't the collinear order that was calculated. In one direction its order has next to no stiffness, since its layers or chains are hardly coupled or since couplings cancel, and a lone layer or chain of such spins never quite orders. So the Monte Carlo's figure is only an estimate: the temperature at which the order spreads across the finite sample that was simulated, or across one of its layers. Whether and where the real crystal orders would depend on its anisotropy and on quantum fluctuations, which are left out. The Curie–Weiss temperature is −276 K for these classical spins.", "The remaining notes are on the crystal's structure and ground state.", "The ground state's moments on plutonium are the spins alone, without the orbital moments that spin–orbit coupling brings. The real moments on plutonium, and their order, may be quite different, or they may vanish.", "The magnetic order is undecided, since the lowest states are too close to rank with confidence.", "A distortion to a lower symmetry strains the crystal by up to 1.0%, which is averaged out in the structure that is given."]}, "run_times": {"this_property": ["r²SCAN+rVV10 single point, 6 runs (8 atoms, spin-polarised): from 2.6 min (100 k-points) to 7.3 min (80 k-points) on 4 vCPUs (Intel Xeon), summing to 27 min.", "r²SCAN+rVV10 single point, 8 runs (16 atoms, spin-polarised): from 87 s (48 k-points) to 10 min (40 k-points) on 16 vCPUs, summing to 45 min.", "UppASD, classical Heisenberg Monte Carlo temperature scan with the model's ground state (1 spin and 12 couplings per cell, supercells of some thousands of spins): 44 s on 16 vCPUs (AMD EPYC).", "Together these used 14 vCPU-hours."]}}